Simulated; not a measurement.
{"formula": "ZrTi2Ni2Pd2As4", "space_group": "Pm", "property": "plasma frequency and Fermi velocity", "method": {"name": "r²SCAN", "program": "The DFT code and BoltzTraP2 26.3.1", "known_error": "In our tests on 28 metals, its plasma frequencies missed the measured ones by 13% in the median and were mostly too high, most of all in the magnets Fe and FeSn, at 1.7 and 2.6 times the measured."}, "notes": ["BoltzTraP2 interpolated the bands from 819 irreducible k-points. The sums over the Fermi surface are at 300 K, without spin–orbit coupling. The plasma frequency is Drude's, unscreened. All electrons are taken to have one mean free path λ, which isn't calculated. Correlations that make electrons heavier are left out."], "caution": "Some of these results are doubtful; see the notes after them.", "structure": {"cell": {"a": 6.38, "b": 3.781, "c": 7.38, "beta": 90.66}, "sites": [["Zr", "1a", 0, 0, 0], ["Ti", "1b", 0.0759, 0.5, 0.3776], ["Ti", "1b", 0.5596, 0.5, 0.5013], ["Ni", "1a", 0.3762, 0, 0.2554], ["Ni", "1b", 0.1687, 0.5, 0.7456], ["Pd", "1a", 0.9082, 0, 0.6273], ["Pd", "1b", 0.6681, 0.5, 0.1231], ["As", "1a", 0.3007, 0, 0.5774], ["As", "1a", 0.7759, 0, 0.3183], ["As", "1b", 0.2856, 0.5, 0.0681], ["As", "1b", 0.7524, 0.5, 0.8002]], "relaxed_in": "r²SCAN", "starting_structure": "a calculated one from the Open Quantum Materials Database"}, "values": {"plasma_frequency_eV": 0.87, "rms_fermi_velocity_1e5_m_per_s": 1.97, "resistivity_times_mean_free_path_1e-16_ohm_m2": 134, "lowest_plasma_frequency_eV": 0.64, "highest_plasma_frequency_eV": 1.07, "resistivity_times_mean_free_path_along_best_axis_1e-16_ohm_m2": 86.7, "resistivity_times_mean_free_path_along_worst_axis_1e-16_ohm_m2": 232}, "ground_state": {"method": "r²SCAN", "program": "dft", "energy_above_hull_meV_per_atom": 50, "magnetic_order": "none"}, "notes_on_the_results": {"notes": ["The plasma frequency is 1.07 eV along b, 0.84 at 9° from [101] and 0.64 at 17° from [10−1], with a root mean square of 0.87. On their own k-mesh, these sums have 0.12 states per eV and atom at the Fermi level.", "The resistivity times λ is 86.7 × 10⁻¹⁶ Ω m² along b, 155 at 8° from [101] and 232 at 17° from [10−1], with a harmonic mean of 134.", "In this method it has few carriers, whose number rests on a slight overlap of the bands, so these figures are only rough."]}, "run_times": {"this_property": ["r²SCAN single point with band energies, 5 runs (11 atoms, 252 k-points): from 13 s (bands at 124 k-points) to 36 s (bands at 320 k-points) on 16 vCPUs (AMD EPYC), summing to 1.9 min.", "BoltzTraP2, band interpolation and Boltzmann transport, 3 runs (11 atoms): from 2 s (4 bands, 124 irreducible k-points) to 4 s (5 bands, 819 irreducible k-points) on 4 vCPUs (Intel Xeon), summing to 9 s.", "Together these used 32 vCPU-minutes."]}}